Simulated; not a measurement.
{"material": "Im-3m Fe(100) on Fm-3m Pd(100)", "family": "joints between two conductors", "design": {"substrate": "Pd", "film": "Fe", "fit": 1}, "method": "One abrupt interface between two stoichiometric slabs in vacuum, at 0 K, with the film strained to the substrate. Indices are on the axes of each space group's standard setting. Each crystal was relaxed beforehand in r²SCAN+rVV10 in VASP. The learned potential PET-MAD ranked its faces and endings, and with D3 chose the arrangement, and but for magnetic metals and some other magnets set the film's thinning and inner displacements and each slab's far face, which DFT holds as they are. r²SCAN+rVV10 in our DFT code (PAW, 480 eV, dipole correction) relaxed up to 6 Å on each side of the interface, and the same atoms of each slab alone, for up to three pairs of endings. The values are those of the pair with the highest work of separation less the cost of its two cuts, which is the potential's less what the bare slabs gain in DFT.", "check_against_measurements": {"summary": "The works were compared with published values for 30 pairs. The 6 pairs of solid elements, whose values rest on estimated surface energies, were 0.27 J/m² off (root mean square), but the 24 of a metal on a carbide, nitride or boride, mostly measured as liquid drops and then raised by 28% (the median by which the solid metals' calculated surface energies exceed their liquids' measured surface tensions), were 1.3 J/m² too high on average, and their differences hardly beat predicting none (1.15 against 1.26 J/m²). The work functions of 41 faces, nearly all of elements, were 0.31 eV off, and 0.11 eV too low on average. Works between other compounds, and the distance, are unchecked. About a fifth of the library was added after this comparison: most of its magnets, ordered alloys and semimetals, every crystal of over 24 atoms, and those with Pr, Nd or a noble gas.", "properties": {"work of separation": {"bar": "missed, with an error in a change of 1.18 J/m², against a bar of 0.45 and 1.44 for predicting no change", "least_change_taken_as_resolved": "1.45 J/m²"}, "contact potential": {"bar": "missed, with an error in a change of 0.41 eV, against a bar of 0.30 and 0.82 for predicting no change", "least_change_taken_as_resolved": "0.45 eV"}}}, "warnings": ["Nothing tests how far the two crystals would react in time, or whether this interface could be grown. Other faces, endings or oxygen contents can give very different values."], "substrate": {"formula": "Pd", "space_group": "Fm-3m", "lattice_lengths_A": [3.897, 3.897, 3.897], "face": "(100)", "cells_in_the_ending": 1, "outer_planes_before_relaxing": "Pd, Pd at 1.9 Å", "bare_work_function_eV": 5.17}, "film": {"formula": "Fe", "space_group": "Im-3m", "lattice_lengths_A": [2.855, 2.855, 2.855], "face": "(100)", "cells_in_the_ending": 1, "outer_planes_before_relaxing": "Fe, Fe at 1.4 Å, Fe at 2.9 Å", "note": "The lattice lengths are the unstrained crystal's, and the bare levels the strained film's.", "bare_work_function_eV": 3.97}, "fit": "1 cell of Fe(100) on 1 of Pd(100), with [010] along [011], in 7.6 Å² and 15 atoms; the film is strained by −3.5% and −3.5% in the plane and +3.8% along its normal", "values": {"work_of_separation_J_per_m2": 5.54, "shortest_distance_across_A": 2.59, "contact_potential_eV": -1.2}, "standard_errors": {}, "definitions": {"work_of_separation_J_per_m2": "The energy to part the interface into two relaxed slabs, with the film still strained.", "shortest_distance_across_A": "The shortest distance between an atom of the substrate and one of the film.", "contact_potential_eV": "The film's work function less the substrate's, on the bare faces that join."}, "search": ["the learned potential PET-MAD, with D3's dispersion, relaxed 32 placings, and has a work of separation of 6.56 J/m² for this one", "the potential has no spin, and was given Cr in place of Fe", "in the search, ferromagnetic Fe kept its bulk's structure throughout"], "other_endings": [], "bonding": "shortest distance across 2.59 Å (Fe–Pd, the film's atom first); contacts within 1.17 times their covalent radii and 0.7 Å of both atoms' shortest: Fe–Pd 52.7 per nm² at 2.59 Å", "structure": {"cell_A": [[2.756, 0.0, 0.0], [0.0, 2.756, 0.0], [0.0, 0.0, 38.4]], "symbols": "Pd Pd Pd Pd Pd Pd Fe Fe Fe Fe Fe Fe Fe Fe Fe", "substrate_atoms": 6, "positions_from_the_learned_potential_A": [[1.38, 1.38, 7.54], [0.0, 0.0, 9.46], [1.38, 1.38, 11.39], [2.75, 2.76, 13.32], [1.37, 1.37, 15.27], [2.75, 2.75, 17.26], [1.37, 1.37, 30.86], [2.75, 2.75, 29.38], [1.37, 1.37, 27.9], [2.75, 2.75, 26.41], [1.37, 1.37, 24.93], [2.75, 2.75, 23.45], [1.37, 1.37, 21.97], [2.75, 2.75, 20.49], [1.37, 1.37, 19.0]], "relaxed_positions_A": [[1.38, 1.38, 7.54], [0.0, 0.0, 9.46], [1.38, 1.38, 11.39], [2.76, 2.76, 13.34], [1.38, 1.38, 15.3], [2.75, 2.75, 17.3], [1.37, 1.37, 30.95], [2.75, 2.75, 29.47], [1.37, 1.37, 27.99], [2.75, 2.75, 26.5], [1.37, 1.37, 25.02], [2.75, 2.75, 23.52], [1.38, 1.37, 22.03], [2.75, 2.75, 20.54], [1.38, 1.38, 19.0]], "largest_force_eV_per_A": 0.055}, "run_times": ["structure search with the learned potential PET-MAD and D3 (15 atoms): 59 s on 16 vCPUs (AMD EPYC).", "r²SCAN+rVV10 relaxation of a slab in our DFT code, 3 runs (6 to 15 atoms): 13 to 88 s each on 16 vCPUs (AMD EPYC).", "r²SCAN+rVV10 single point of a slab in our DFT code, 3 runs (6 to 15 atoms): 8 to 93 s each on 16 vCPUs (AMD EPYC, Intel Xeon)."]}